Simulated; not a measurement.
{"formula": "Tl3TaS4", "space_group": "I-43m", "property": "Raman spectrum", "method": {"name": "harmonic modes at Γ, from force constants by displacements in r²SCAN+rVV10, and Born charges and Raman tensors by perturbation theory in r²SCAN, with Placzek's formula for a powder's areas at 532 nm and 300 K, off resonance", "program": "The DFT code, with our own scripts for the modes, their symmetries and their areas", "known_error": "In our tests on 40 insulators, half of 110 measured Raman lines were met within 1.4%, and nine in ten within 7%; the line of largest area was the one that is measured strongest in 8 of 10 crystals (whose spectra we took from memory), and no efficiency was set against a measured one."}, "notes": ["Strongest means of largest area. Widths aren't calculated, and a narrow line may stand taller.", "Only a few kinds of bond are examined in naming a mode's motion, so it may also stretch others.", "Polar modes are given at their transverse frequencies, with only the Raman area that is scattered within about 15 cm⁻¹ of those. Their longitudinal and oblique waves scatter at other frequencies, and are left out of the lines, the total and the shares.", "The vibrations are calculated without spin–orbit coupling, which can shift them with such heavy atoms.", "The remaining notes are on the crystal's structure and ground state.", "The gap in r²SCAN+rVV10 is typically 20 to 30% too narrow, by our tests.", "With spin–orbit coupling a gap in r²SCAN+rVV10 is usually too narrow, so it needn't be nearer the real one than the gap without."], "caution": "Some of these results are doubtful; see the notes after them.", "structure": {"cell": {"a": 7.652}, "sites": [["Tl", "6b", 0, 0.5, 0.5], ["Ta", "2a", 0, 0, 0], ["S", "8c", 0.1718, 0.1718, 0.1718]], "relaxed_in": "r²SCAN+rVV10", "starting_structure": "a measured one from the Crystallography Open Database"}, "values": {"lines_allowed_by_symmetry": 6, "strongest_line_cm-1": 165, "strongest_line_percent_of_area": 82, "strongest_line_efficiency_1e-9_per_cm_per_sr": 5200, "total_efficiency_1e-9_per_cm_per_sr": 6300, "lines": [{"frequency_cm-1": 29, "symmetry": "T2", "area_percent_of_strongest": null, "kinetic_energy_and_motion": "Tl 86%"}, {"frequency_cm-1": 69, "symmetry": "T2", "area_percent_of_strongest": "<1", "kinetic_energy_and_motion": "Tl 46%, Ta 35%, S 19%"}, {"frequency_cm-1": 162, "symmetry": "T2", "area_percent_of_strongest": "<1", "kinetic_energy_and_motion": "S 86%; bends TaS₄ groups"}, {"frequency_cm-1": 165, "symmetry": "E", "area_percent_of_strongest": 100, "kinetic_energy_and_motion": "S 100%; bends TaS₄ groups"}, {"frequency_cm-1": 400, "symmetry": "T2", "area_percent_of_strongest": 4, "kinetic_energy_and_motion": "S 78%, Ta 22%; stretches Ta–S antisymmetrically"}, {"frequency_cm-1": 428, "symmetry": "A1", "area_percent_of_strongest": 17, "kinetic_energy_and_motion": "S 100%; stretches Ta–S symmetrically"}], "optical_modes_by_where_symmetry_allows_them": {"Raman": "A1 + E", "Raman and infrared": "4T2", "neither Raman nor infrared": "2T1"}, "mean_electronic_permittivity": 6.38}, "ground_state": {"method": "r²SCAN+rVV10", "program": "dft", "energy_above_hull_meV_per_atom": 0, "magnetic_order": "none"}, "notes_on_the_results": {"notes": ["Its lines under 50 cm⁻¹ aren't counted among the strongest, in the shares or in the efficiencies. They lie close to the laser's own line, and their areas go nearly as the inverse square of an unsure frequency. As calculated, and in percent of the strongest line above 50 cm⁻¹, the area is 29 at 29 cm⁻¹.", "With a least direct gap of only 2.82 eV in r²SCAN+rVV10, the Raman strengths are rough, and in our test a gap of 1.2 eV gave ZnO the wrong strongest line. They grow fast as a gap narrows, so any error in the gap shows in them, and a laser of 2.33 eV that is near the real gap, or above it, gives other strengths, by resonance.", "Its harmonic spectrum, by frozen waves, has a mode of 7i cm⁻¹ at H, so the crystal may distort at 0 K, and all of this is for the undistorted structure."]}, "run_times": {"this_property": ["r²SCAN+rVV10 finite-difference Γ-point phonons with their ground state (8 atoms, 4×4×4 k-mesh): 21 s on 16 vCPUs (AMD EPYC).", "r²SCAN DFPT permittivity and Born charges with their ground state (8 atoms, 4×4×4 k-mesh, further k-points of its own for the field's response): 15 s on 4 vCPUs (AMD EPYC).", "r²SCAN DFPT Raman tensors and χ⁽²⁾ with their ground state (8 atoms, 4×4×4 k-mesh, 6×6×6 k-mesh for the density and further k-points of its own for the field's response): 26 s on 16 vCPUs (AMD EPYC).", "Together these used 14 vCPU-minutes."]}}